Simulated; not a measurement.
{"formula": "Zr5MnFe4", "space_group": "P4/mmm", "property": "Bader charges", "method": {"name": "r²SCAN, with Bader's analysis of the density", "program": "our DFT code", "known_error": "In our tests on over 100 crystals, our DFT code's and VASP's mean charges of an element differed by 0.01 e in the median, and by about 0.3 e at most, in perchlorates, where our DFT code's match a calculation with all the electrons."}, "notes": ["Sites are numbered by element in the order of the structure's list, and are given only where an element's atoms differ by 0.05 e or more.", "A Bader charge is not an oxidation state: in a salt it's usually smaller, and in an alloy it also counts how the atoms share the space.", "Our own script averages the atoms' charges, and gives any maximum of the density on a bond between two like atoms of a non-metal or metalloid to those atoms.", "Electrons between the atoms, as in an electride, count as an atom's unless the density has a maximum there.", "The remaining notes are on the crystal's structure and ground state.", "r²SCAN puts the magnetic metals Cr, Fe and Co too low in energy beside many of their compounds, so one that has been made can seem unstable, most of all where that element is among its competing phases.", "r²SCAN can give a metal moments that are too large, or that the real one lacks, and can choose the wrong order."], "caution": "The crystal's structure or ground state is in some doubt; see the notes after the results.", "structure": {"cell": {"a": 3.196, "c": 16.423}, "sites": [["Zr", "1a", 0, 0, 0], ["Zr", "2g", 0, 0, 0.1938], ["Zr", "2g", 0, 0, 0.387], ["Mn", "1d", 0.5, 0.5, 0.5], ["Fe", "2h", 0.5, 0.5, 0.098], ["Fe", "2h", 0.5, 0.5, 0.2946]], "relaxed_in": "r²SCAN", "starting_structure": "a guess, made by putting other elements into a known structure and scaling its cell"}, "values": {"mean_charges_e": {"Zr": 1.16, "Mn": -0.81, "Fe": -1.25}, "charges_of_unlike_sites_e": {"Zr1": 1.22, "Zr2": 1.22, "Zr3": 1.07}, "mean_basin_volumes_Å3": {"Zr": 15.0, "Mn": 19.9, "Fe": 18.2}}, "ground_state": {"method": "r²SCAN", "program": "our DFT code", "energy_above_hull_meV_per_atom": 121, "magnetic_order": "antiferromagnetic", "kind_of_order_is_decided_in_this_method": false}, "notes_on_the_results": {"notes": ["The remaining notes are on the crystal's structure and ground state.", "The magnetic order is undecided, since the lowest states are too close to rank with confidence.", "In its magnetic order, a distortion strains the crystal by up to 1.3%, which is averaged out in the structure that is given."]}, "run_times": {"this_property": ["Our DFT code, r²SCAN single point with Bader charges (20 atoms, 256 k-points, spin-polarised): 67 s on 16 vCPUs (AMD EPYC)."]}}